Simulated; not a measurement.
{"formula": "Ba2CaMnV2F14", "space_group": "C2/c", "property": "effective masses", "method": {"name": "r²SCAN+U without spin–orbit coupling or phonons, as the bare bands' conductivity masses, averaged over each edge's carriers at 300 K", "program": "The DFT code and BoltzTraP2 26.3.1"}, "notes": ["A carrier's mass is the harmonic mean over directions.", "The distance to the next band is the least at one k-point, among the states within 0.1 eV of the edge.", "The masses are averaged over magnetic domains.", "The moments are held in their order, which a real crystal may have lost at 300 K. Another order, even of nearly the same energy, can halve or double a heavy mass.", "Values are capped at 50 mₑ. A heavier mass is only rough, and the interpolation's noise can make it far too light.", "These masses can depend strongly on the U, and with the same U two codes differed by a quarter in one of our tests. Real carriers in such a crystal may hop as small polarons, which are left out.", "The remaining notes are on the crystal's structure and ground state.", "In our tests on five chlorides and bromides, the gap in r²SCAN with a U was up to 1.5 eV too narrow. We have tested no fluoride, whose gap may be several eV too narrow.", "r²SCAN+U can choose the wrong magnetic order, or give one to a crystal that really has none."], "caution": "Some of these results are doubtful; see the notes after them.", "values": {"electron_mass_mₑ": "over 50", "electron_masses_by_direction_mₑ": {"along a": "over 50", "along b": "over 50", "normal to the ab plane": "over 50"}, "electron_density_of_states_mass_mₑ": 29, "effective_density_of_conduction_states_at_300_K_per_cm3": 4e+21, "distance_to_the_next_conduction_band_of_its_spin_eV": 0.0, "hole_mass_mₑ": "over 50", "hole_masses_by_direction_mₑ": {"along a": "over 50", "along b": "over 50", "normal to the ab plane": "over 50"}, "hole_density_of_states_mass_mₑ": 24, "effective_density_of_valence_states_at_300_K_per_cm3": 3e+21, "distance_to_the_next_valence_band_of_its_spin_eV": 0.01}, "structure": {"cell": {"a": 13.743, "b": 5.392, "c": 15.009, "beta": 91.88}, "sites": [["Ba", "8f", 0.1908, 0.4579, 0.1221], ["Ca", "4e", 0, 0.9458, 0.25], ["Mn", "4a", 0, 0, 0], ["V", "8f", 0.1207, 0.4983, 0.876], ["F", "8f", 0.009, 0.4003, 0.6562], ["F", "8f", 0.0567, 0.0968, 0.1235], ["F", "8f", 0.0867, 0.3182, 0.4855], ["F", "8f", 0.1253, 0.2223, 0.2981], ["F", "8f", 0.1292, 0.2045, 0.9522], ["F", "8f", 0.1611, 0.2806, 0.7754], ["F", "8f", 0.2476, 0.0528, 0.5881]], "relaxed_in": "r²SCAN+U (U = 1.7 eV on Mn and 1 eV on V)", "starting_structure": "a calculated one from the Materials Project"}, "ground_state": {"method": "r²SCAN+U", "program": "dft", "energy_above_hull_meV_per_atom": 0, "magnetic_order": "antiferromagnetic"}, "notes_on_the_results": {"notes": ["Electrons: 460 mₑ along a, 2100 along b and 53000 normal to the ab plane, with a harmonic mean of 1100. Their density-of-states mass, with all bands and valleys, is 29.5 mₑ. At the edge's own wavevector, the next band of its spin lies 0.01 eV higher. Among the states within 0.1 eV of the edge, that vertical distance falls to zero.", "Holes: 400 mₑ along a, 1100 along b and 7800 normal to the ab plane, with a harmonic mean of 860. Their density-of-states mass, with all bands and valleys, is 24.3 mₑ. At the edge's own wavevector, the next band of its spin lies 0.02 eV lower. Among the states within 0.1 eV of the edge, that vertical distance falls to about 0.01 eV.", "The gap of these bands, 1.86 eV, is well under HSE06's, 3.60, but HSE06 can overstate the gaps of such compounds, so either may be the nearer.", "The magnetic cell is twice as large as the crystal's primitive cell. That folds the bands, so the next band can be the same one, brought from another wavevector."], "on_the_method": {"known_error": "We have no test on magnets or on bands as narrow as its electrons' and holes', whose masses depend strongly on the functional and the U, and whose real carriers often hop as small polarons."}}, "run_times": {"this_property": ["r²SCAN+U single point with band energies, 6 runs (80 atoms, 48 k-points, spin-polarised): from 3.0 min (bands at 40 k-points) to 8.5 min (bands at 160 k-points) on 16 vCPUs (AMD EPYC), summing to 37 min.", "BoltzTraP2, band interpolation and Boltzmann transport (80 atoms, 28 bands, 31 irreducible k-points): 5 s on 4 vCPUs (AMD EPYC).", "Together these used 9.8 vCPU-hours."]}}